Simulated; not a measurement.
{"formula": "SrPbGeO5", "space_group": "C2/c", "property": "Bader charges", "method": {"name": "r²SCAN, with Bader's analysis of the density", "program": "our DFT code", "known_error": "In our tests on over 100 crystals, our DFT code's and VASP's mean charges of an element differed by 0.01 e in the median, and by about 0.3 e at most, in perchlorates, where our DFT code's match a calculation with all the electrons."}, "notes": ["Sites are numbered by element in the order of the structure's list, and are given only where an element's atoms differ by 0.05 e or more.", "A Bader charge is not an oxidation state: in a salt it's usually smaller, and in an alloy it also counts how the atoms share the space.", "Our own script averages the atoms' charges, and gives any maximum of the density on a bond between two like atoms of a non-metal or metalloid to those atoms.", "The values leave out spin–orbit coupling.", "The remaining notes are on the crystal's structure and ground state.", "The gap in r²SCAN is typically 20 to 30% too narrow, by our tests."], "structure": {"cell": {"a": 7.026, "b": 9.586, "c": 7.42, "beta": 113}, "sites": [["Sr", "4e", 0, 0.3414, 0.25], ["Pb", "4a", 0, 0, 0], ["Ge", "4e", 0, 0.6846, 0.25], ["O", "4e", 0, 0.0895, 0.25], ["O", "8f", 0.1128, 0.2119, 0.6214], ["O", "8f", 0.1734, 0.4305, 0.9237]], "relaxed_in": "r²SCAN", "starting_structure": "a calculated one from the Alexandria database"}, "values": {"mean_charges_e": {"Sr": 1.67, "Pb": 2.21, "Ge": 2.42, "O": -1.26}, "charges_of_unlike_sites_e": {"O1": -1.12, "O2": -1.29, "O3": -1.3}, "mean_basin_volumes_Å3": {"Sr": 16.9, "Pb": 13.7, "Ge": 8.1, "O": 15.2}}, "ground_state": {"method": "r²SCAN", "program": "our DFT code", "energy_above_hull_meV_per_atom": 0, "magnetic_order": "none"}, "run_times": {"this_property": ["Our DFT code, r²SCAN single point with Bader charges (16 atoms, 180 k-points): 15 s on 16 vCPUs (Intel Xeon)."]}}